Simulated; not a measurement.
{"formula": "Ca5Sn3H", "space_group": "I4/mcm", "property": "relaxed structure and formation energy", "method": {"name": "r²SCAN", "program": "dft", "known_error": "On alloys and other crystals with few anions or none in our tests, it missed measured formation enthalpies by 0.05 eV per atom and volumes by 1.5% on average. Its competing phases and elements may have used one too. Put on one zero, their energies agreed within 0.13 meV per atom in nine of ten, but about one magnetic run in fifty ended in another state."}, "notes": ["A learned potential took the relaxation's first steps, and DFT finished it. No distortion of lower symmetry was looked for, except any that an order of spins or orbitals brings, so the crystal may be unstable against one.", "The values with spin–orbit coupling rest on a further run, with no atom moved and the spins started along c. All the others leave it out.", "The hull is built from a list of measured and predicted phases of these elements, in the same method. Most of those were relaxed by a learned potential and then loosely by DFT, which in a few left the potential's cell as it was.", "The states at the Fermi level are averaged over about 0.1 eV.", "A label such as Ca1 counts that element's sites, in the structure's order.", "The formation energy is relative to fcc Ca, grey Sn and H₂ molecules.", "Our list of phases has no other structure of this formula, so none was compared."], "caution": "Some of these results are doubtful; see the notes after them.", "structure": {"cell": {"a": 8.163, "c": 14.96}, "sites": [["Ca", "4c", 0, 0, 0], ["Ca", "16l", 0.1617, 0.6617, 0.1517], ["Sn", "4a", 0, 0, 0.25], ["Sn", "8h", 0.3742, 0.8742, 0], ["H", "4b", 0, 0.5, 0.25]], "relaxed_in": "r²SCAN", "before_relaxation": {"source": "a calculated one from the Materials Project", "space_group": "I4/mcm", "cell": {"a": 8.186, "c": 14.927}, "sites": [["Ca", "4c", 0, 0, 0], ["Ca", "16l", 0.1619, 0.6619, 0.1517], ["Sn", "4a", 0, 0, 0.25], ["Sn", "8h", 0.3741, 0.8741, 0], ["H", "4b", 0, 0.5, 0.25]]}}, "values": {"formation_energy_eV_per_atom": -0.769, "energy_above_hull_meV_per_atom": 0, "cohesive_energy_eV_per_atom": 3.27, "band_gap_eV": 0.0, "states_at_fermi_level_per_eV_per_atom": 0.64, "unenhanced_sommerfeld_coefficient_mJ_per_K2_per_mol_of_atoms": 1.51, "density_g_per_cm3": 3.72, "volume_Å3_per_atom": 27.69, "magnetic_order": "ferromagnetic", "kind_of_order_is_decided_in_this_method": false, "net_moment_μB_per_formula_unit": 0.6, "formation_energy_with_spin_orbit_eV_per_atom": -0.771, "band_gap_with_spin_orbit_eV": 0.0, "states_at_fermi_level_with_spin_orbit_per_eV_per_atom": 0.66, "dimensions_of_bonding": 3, "is_polar": false, "nearest_neighbours_Å": {"Ca–H": 2.38, "Sn–Sn": 2.91, "Ca–Sn": 3.22}, "neighbours": {"Ca1": "6 Sn (4 at 3.22 and 2 at 3.74 Å) and 8 Ca at 3.81 Å", "Ca2": "1 H at 2.38 Å, 5 Sn (2 at 3.28, 1 at 3.34 and 2 at 3.40 Å) and 4 Ca (1 at 3.58, 1 at 3.73 and 2 at 3.81 Å)", "Sn1": "10 Ca (8 at 3.40 and 2 at 3.74 Å)", "Sn2": "1 Sn at 2.91 Å and 8 Ca (2 at 3.22, 4 at 3.28 and 2 at 3.34 Å)", "H": "4 Ca at 2.38 Å [HCa₄ tetrahedron, angles 104 to 113°]"}, "lowest_mixture_of_other_formulas": [{"formula": "Ca2Sn", "space_group": "Pnma", "share_of_atoms": 0.333, "formation_energy_eV_per_atom": -0.766, "structure_is_from": "the Materials Project"}, {"formula": "CaSn", "space_group": "Cmcm", "share_of_atoms": 0.333, "formation_energy_eV_per_atom": -0.75, "structure_is_from": "the Materials Project"}, {"formula": "Ca3SnH2", "space_group": "Cmcm", "share_of_atoms": 0.333, "formation_energy_eV_per_atom": -0.749, "structure_is_from": "the Materials Project"}], "energy_above_that_mixture_meV_per_atom": -14}, "notes_on_the_results": {"notes": ["The relaxed crystal is itself among the listed phases, one from the Materials Project, and the Materials Project or the COD lists a sample in its space group.", "The magnetic order is undecided, since the lowest states are too close to rank with confidence. DFT often gives a metal weak moments that the real one lacks, so this one's may not be real."]}, "run_times": {"relaxation_and_ground_state": ["r²SCAN single point, 2 runs (18 atoms): 16 s (5×5×5 k-mesh, light settings) and 22 s (16 k-points, spin-polarised) on 4 vCPUs (AMD EPYC).", "r²SCAN single point, 10 runs (18 atoms): from 12 s (200 k-points) to 58 s (5×5×5 k-mesh, spin-polarised, light settings) on 16 vCPUs (AMD EPYC), summing to 4.0 min.", "r²SCAN relaxation, 3 runs (18 atoms): from 13 s (75 k-points, 5 steps) to 18 s (75 k-points, spin-polarised, 4 steps) on 16 vCPUs (AMD EPYC), summing to 48 s.", "r²SCAN single point with band energies, 2 runs (18 atoms, 200 k-points, spin-polarised): 26 s (bands at 15 k-points) and 47 s (bands at 61 k-points) on 16 vCPUs (AMD EPYC).", "r²SCAN single point with density of states (18 atoms, 75 k-points, 600-point k-mesh for the density of states, spin-polarised): 32 s on 16 vCPUs (AMD EPYC).", "r²SCAN+SOC single point with density of states (18 atoms, 75 k-points, 600-point k-mesh for the density of states): 5.3 min on 16 vCPUs (AMD EPYC).", "Together these used 3.2 vCPU-hours."]}}